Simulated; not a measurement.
{"material": "amorphous Si₁₂Te₄₉Se₃₉", "nominal_atomic_percent": {"Se": 39.0, "Si": 12.0, "Te": 49.0}, "how_its_cells_were_made": "A learned potential (a NEP) cooled 6 melts of about 100 atoms (starting temperature 1200 K) at 0.7 K/ps, under 0.3 GPa, and another, PET-MAD, annealed them. VASP, in r²SCAN+rVV10 without spin, then relaxed each glass's atoms and volume at 0 K. The melts were cooled under a load, which was chosen to bring six trial glasses near their measured densities. So fast a quench leaves more disorder than a real glass has, and the composition may really crystallise or unmix.", "cell": "Number 5 of 6. One cell's values scatter about the glass's.", "atoms_in_the_cell": {"Se": 39, "Si": 12, "Te": 49}, "structure": {"method": "A learned potential's quench, last relaxed in r²SCAN+rVV10 by our DFT code.", "cubic_cell_side_angstrom": 15.004, "positions_angstrom": {"Se": [[4.5, 1.09, 0.4], [1.01, 10.32, 13.91], [3.36, 3.31, 12.65], [12.49, 10.95, 4.75], [1.8, 14.56, 6.73], [7.33, 0.43, 8.99], [6.82, 6.49, 1.41], [8.33, 2.81, 5.14], [4.07, 11.79, 0.65], [5.59, 9.54, 3.13], [4.16, 10.32, 12.14], [13.89, 11.97, 1.62], [2.07, 9.69, 3.03], [1.09, 13.09, 9.8], [10.72, 13.99, 3.24], [12.17, 10.0, 8.47], [1.56, 13.33, 3.18], [4.18, 1.79, 4.58], [6.62, 6.18, 5.46], [12.43, 14.99, 11.42], [7.23, 9.99, 14.66], [7.4, 10.18, 10.68], [6.37, 13.57, 12.15], [10.35, 12.11, 9.96], [3.89, 7.98, 0.13], [9.97, 12.37, 6.69], [9.1, 2.9, 11.05], [3.61, 8.44, 6.21], [0.73, 11.2, 6.41], [3.94, 0.73, 10.52], [8.73, 11.14, 3.4], [8.73, 13.2, 0.11], [2.58, 13.64, 12.9], [5.05, 12.38, 9.09], [7.34, 14.21, 5.47], [10.16, 8.78, 12.48], [6.79, 7.1, 12.75], [13.14, 13.66, 7.47], [4.22, 12.05, 5.33]], "Si": [[5.74, 14.35, 10.07], [5.72, 11.65, 11.14], [3.81, 9.92, 4.55], [3.89, 9.73, 1.63], [12.15, 11.66, 6.91], [10.51, 12.08, 4.47], [7.88, 9.12, 12.65], [8.74, 13.23, 2.39], [2.07, 12.76, 5.36], [2.97, 11.52, 13.67], [6.18, 7.93, 14.79], [0.33, 13.07, 7.67]], "Te": [[5.34, 3.65, 3.28], [14.47, 4.96, 1.32], [11.95, 10.59, 0.64], [9.31, 6.56, 0.79], [5.67, 1.07, 6.68], [10.07, 14.57, 10.44], [1.34, 4.62, 3.37], [13.87, 14.14, 0.22], [2.2, 14.95, 0.11], [13.65, 1.7, 9.77], [12.85, 8.22, 1.64], [1.41, 5.81, 7.29], [8.38, 6.63, 9.46], [14.98, 6.39, 5.09], [12.6, 6.57, 9.72], [6.65, 8.53, 6.51], [0.77, 1.2, 11.41], [8.18, 2.48, 14.98], [14.2, 8.29, 8.21], [3.86, 3.54, 0.17], [4.25, 6.62, 9.35], [14.72, 2.1, 13.86], [9.48, 8.67, 6.46], [0.56, 9.71, 11.38], [1.2, 0.89, 3.24], [6.02, 4.51, 9.36], [7.02, 2.64, 12.5], [3.15, 6.99, 11.86], [11.16, 2.87, 7.85], [3.95, 2.56, 8.74], [12.19, 5.38, 14.01], [13.77, 7.13, 12.34], [12.16, 2.78, 13.03], [1.36, 4.96, 12.29], [13.28, 2.98, 6.04], [13.57, 0.86, 2.39], [10.99, 11.2, 12.33], [14.07, 11.98, 10.96], [6.75, 14.62, 3.03], [0.51, 3.06, 7.6], [11.33, 5.59, 4.25], [9.98, 0.43, 14.77], [4.25, 5.99, 4.44], [9.93, 3.43, 3.27], [9.97, 6.02, 7.13], [9.93, 5.34, 11.32], [0.28, 7.42, 0.34], [9.6, 0.99, 6.39], [9.87, 7.77, 3.23]]}}, "density": {"method": "The volume that VASP's r²SCAN+rVV10 gave after the learned potential's quench.", "known_error": "It was about 4% under the measured density in 32 chalcogenide glasses and films.", "g_per_cm3": 4.75}, "thermal_conductivity": {"method": "Calculated by the harmonic theory of Allen and Feldman, in r²SCAN+rVV10 without spin, by our plane-wave PAW DFT code. That relaxed the cell's atoms again at its volume, to 0.003 eV/Å, and found its force constants by perturbation theory, at 300 eV and Γ. They were interpolated to 4×4×4 wavevectors. The long-ranged forces of the Born charges are left out in this cell, where the filled and empty levels at that k-point, which may be a defect's, lie within 0.5 eV, and the levels there are smeared by 0.05 eV. A mode's diffusivity sums its couplings to the others by the heat flux, and we gave that sum's delta function a Gaussian's standard deviation of 0.31 meV, which is four spacings of the lower half of the modes. The modes have Bose–Einstein statistics, and the structure is frozen at every temperature. Anharmonicity, the long free paths of sound waves, any electrons' heat and a film's interfaces are left out.", "known_error": "It usually reads low, and it failed its check on changes. For about 35 chalcogenide glasses and films at room temperature, it gave a median of about 0.75 of the measured value, and 0.6 to 1.15 for eight in ten. Most bulk selenides read about 0.7, as did Ge₂Sb₂Te₅, the best-measured film, while one laboratory's films and two Te-rich glasses mostly read high. It followed the changes among bulk Ge–Ga–Se glasses, but among like tellurides it did worse than assuming none. Other temperatures are unchecked, and many such glasses soften or crystallise below 600 K.", "at_300_k_w_per_m_k": 0.128, "along_x_y_and_z_at_300_k_w_per_m_k": [0.125, 0.115, 0.143], "by_temperature_w_per_m_k": {"100 K": 0.12, "150 K": 0.124, "200 K": 0.126, "250 K": 0.127, "300 K": 0.128, "400 K": 0.128, "500 K": 0.128, "600 K": 0.129}}, "run_times": ["r²SCAN+rVV10 relaxation, perturbation theory and Allen–Feldman sums in our DFT code (100 atoms): 2,639 s on 16 vCPUs (AMD EPYC)."]}